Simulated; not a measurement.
{"formula": "K3CeSb2Te6", "space_group": "C2/m", "property": "relaxed structure and formation energy", "method": {"name": "r²SCAN+rVV10", "program": "dft", "known_error": "On compounds with a large volume per atom in our tests, it missed measured formation enthalpies by 0.06 eV per atom and volumes by 1.7% on average. Its competing phases and elements may have used any of our builds. Put on one zero, their energies agreed within 0.13 meV per atom in nine of ten, but about one magnetic run in fifty ended in another state."}, "notes": ["A learned potential took the relaxation's first steps, and DFT finished it. No distortion of lower symmetry was looked for, except any that an order of spins or orbitals brings, so the crystal may be unstable against one.", "The values with spin–orbit coupling rest on a further run, with no atom moved and the spins started along c. All the others leave it out.", "The hull is built from a list of measured and predicted phases of these elements, in the same method. Most of those were relaxed by a learned potential and then loosely by DFT, which in a few left the potential's cell as it was.", "A label such as K1 counts that element's sites, in the structure's order.", "The formation energy is relative to bcc K, fcc Ce, rhombohedral Sb and trigonal Te.", "Our list of phases has no other structure of this formula, so none was compared.", "r²SCAN leaves the 4f electron of trivalent Ce at the Fermi level, which can make an insulator a metal. A partly filled 4f shell has several states in r²SCAN, and a calculation can end in one that is up to 0.1 eV per atom above the lowest.", "r²SCAN+rVV10 can choose the wrong magnetic order, or give one to a crystal that really has none.", "The moment on Ce is the spin alone, without the orbital moment, which opposes the spin and is usually larger."], "caution": "Some of these results are doubtful; see the notes after them.", "values": {"formation_energy_eV_per_atom": -0.954, "energy_above_hull_meV_per_atom": 8, "cohesive_energy_eV_per_atom": 3.26, "band_gap_eV": 1.0, "gap_is_direct": true, "least_direct_gap_eV": 1.0, "density_g_per_cm3": 4.86, "volume_Å3_per_atom": 36.06, "magnetic_order": "ferromagnetic", "kind_of_order_is_decided_in_this_method": false, "net_moment_μB_per_formula_unit": 1.0, "formation_energy_with_spin_orbit_eV_per_atom": -0.945, "band_gap_with_spin_orbit_eV": 0.92, "dimensions_of_bonding": 3, "is_polar": false, "nearest_neighbours_Å": {"Sb–Te": 3.09, "Ce–Te": 3.2, "K–Te": 3.45}, "neighbours": {"K1": "6 Te (2 at 3.45 and 4 at 3.54 Å) [KTe₆ octahedron, angles 79 to 101°]", "K2": "6 Te (2 at 3.47, 2 at 3.52 and 2 at 3.54 Å) [KTe₆ octahedron, angles 79 to 101°]", "Ce": "6 Te at 3.20 Å [CeTe₆ octahedron, angles 86 to 94°]", "Sb": "6 Te (2 at 3.09 and 4 at 3.10 Å) [SbTe₆ octahedron, angles 86 to 92°]", "Te1": "2 Sb at 3.10 Å, 1 Ce at 3.20 Å and 3 K (1 at 3.45 and 2 at 3.52 Å)", "Te2": "2 Sb at 3.09 and 3.10 Å, 1 Ce at 3.20 Å and 3 K (1 at 3.47 and 2 at 3.54 Å)"}, "lowest_mixture_of_other_formulas": [{"formula": "KSbTe2", "space_group": "R-3m", "share_of_atoms": 0.667, "formation_energy_eV_per_atom": -0.611, "structure_is_by_analogy": true}, {"formula": "KCeTe2", "space_group": "R-3m", "share_of_atoms": 0.333, "formation_energy_eV_per_atom": -1.666, "structure_is_by_analogy": true}], "energy_above_that_mixture_meV_per_atom": 8}, "structure": {"cell": {"a": 7.846, "b": 13.594, "c": 8.527, "beta": 107.91}, "sites": [["K", "2a", 0, 0, 0], ["K", "4g", 0, 0.3357, 0], ["Ce", "2d", 0, 0.5, 0.5], ["Sb", "4h", 0, 0.1672, 0.5], ["Te", "4i", 0.2266, 0, 0.7113], ["Te", "8j", 0.2428, 0.328, 0.712]], "relaxed_in": "r²SCAN+rVV10", "before_relaxation": {"source": "a calculated one from the Alexandria database", "space_group": "C2/m", "cell": {"a": 7.939, "b": 13.751, "c": 8.649, "beta": 107.85}, "sites": [["K", "2a", 0, 0, 0], ["K", "4g", 0, 0.3338, 0], ["Ce", "2d", 0, 0.5, 0.5], ["Sb", "4h", 0, 0.1668, 0.5], ["Te", "4i", 0.2272, 0, 0.7078], ["Te", "8j", 0.2405, 0.3288, 0.7075]]}}, "notes_on_the_results": {"notes": ["A run with spin–orbit coupling can settle in several states, so it was started both afresh and from the saved density of a run without the coupling. The start from the density gives the values with the coupling, since it ended 50 meV per Ce atom below the fresh start, which had a gap of 0.84 eV. These starts can't rule out a still lower state. Each run that read the density was on the DFT code, and its time includes a repeat of the run that saved it.", "Through its 6 Te, Ce shares edges with 6 Sb. Through its 6 Te, Sb shares edges with 3 Ce and 3 Sb. That count leaves out K.", "The magnetic order is undecided, since the lowest states are too close to rank with confidence.", "The magnetic order is in doubt, since the runs that ranked the orders may have filled the orbitals differently.", "The band gap is direct, at Γ. Both edges of the gap belong to the majority spin. The valence bands are as high at the zone-boundary point k = (0, 1, 0), to within 0.01 eV. Here k is in the reciprocal axes of the conventional cell.", "Beside the open 4f shell of trivalent Ce, the gap in r²SCAN+rVV10 usually opens at the 4f levels, and one of this size was typically a third of HSE06's in our tests."]}, "run_times": {"relaxation_and_ground_state": ["The learned potential PET-MAD, first guess at the structure, which DFT may not use (12 atoms): 11 s on 4 vCPUs (Intel Xeon).", "r²SCAN+rVV10 single point, 2 runs (12 atoms, spin-polarised): 3.7 min (3×3×3 k-mesh) and 5.7 min (30 k-points, light settings) on 4 vCPUs (Intel Xeon).", "r²SCAN+rVV10 single point, 8 runs (spin-polarised): from 20 s (12 atoms, 36 k-points, light settings) to 8.5 min (12 atoms, 128 k-points) on 16 vCPUs, summing to 18 min.", "r²SCAN+rVV10 single point (24 atoms, 60 k-points, spin-polarised): 5.1 min on 32 vCPUs (AMD EPYC).", "r²SCAN+rVV10 relaxation, 2 runs (12 atoms, spin-polarised): 2.9 min (100 k-points, 2 steps) and 5.3 min (45 k-points, 7 steps) on 16 vCPUs (Intel Xeon).", "r²SCAN+rVV10 relaxation (24 atoms, 60 k-points, spin-polarised, 2 steps): 6.7 min on 32 vCPUs (AMD EPYC).", "r²SCAN+rVV10 single point (12 atoms, 30 k-points, light settings): 15 s on 4 vCPUs (Intel Xeon).", "r²SCAN+rVV10 single point, 2 runs (24 atoms, 18 k-points, spin-polarised, light settings): 23 to 27 s each on 16 vCPUs (Intel Xeon).", "r²SCAN+rVV10 relaxation (24 atoms, 60 k-points, spin-polarised, 2 steps): 76 s on 16 vCPUs (Intel Xeon).", "r²SCAN+rVV10 single point with band energies, 4 runs (12 atoms, spin-polarised): from 79 s (100 k-points, bands at 119 k-points) to 3.6 min (30 k-points, bands at 15 k-points) on 16 vCPUs (Intel Xeon), summing to 8.4 min.", "r²SCAN+rVV10+SOC single point with band energies, 2 runs (12 atoms, 30 k-points): 4.6 min (bands at 15 k-points) and 14 min (with a search for the band edges over many further k-points) on 16 vCPUs (Intel Xeon).", "r²SCAN+rVV10+SOC single point with band energies (12 atoms, 30 k-points, bands at 15 k-points): 27 min on 4 vCPUs (Intel Xeon).", "Together these used 24 vCPU-hours."]}}